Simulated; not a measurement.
{"formula": "CaMgNiGe2", "space_group": "I-4m2", "property": "optical response and colour of a metal", "method": {"name": "r²SCAN", "program": "dft", "known_error": "In our tests on 21 metals, its reflectance near 633 nm missed the measured one by 4 percentage points in the median, but by 19 to 28 in copper, TiN and AuAl₂, and in an earlier test by 38 in VN."}, "notes": ["The spectrum is that of independent particles, without local fields or spin–orbit coupling. The free electrons' damping isn't calculated, but taken as 0.1 eV. The transitions between bands are smeared by 0.1 eV, and their lifetimes, which would smooth peaks and dips, are left out.", "A reflectance is a flat surface's at normal incidence, and the colour is that of its mirror reflection in daylight. They and ε are means over polarisations. The film is free-standing and has that mean ε, and the sunlight is AM1.5G. The sphere is far smaller than the wavelength, and a value for a range is a mean over photon energy.", "The lowest plasmon is taken as the first energy at which ε₁ rises through zero with an ε₂ under 2, or under 5 if that zero is sharp. The strongest peak of energy loss can lie far higher. Over 8 eV ε₁ often grazes zero, so the plasmon can be many eV wide, and another zero could have counted. Its energy hasn't been tested against measurement."], "structure": {"cell": {"a": 4.107, "c": 10.959}, "sites": [["Ca", "2a", 0, 0, 0], ["Mg", "2c", 0, 0.5, 0.25], ["Ni", "2d", 0, 0.5, 0.75], ["Ge", "4e", 0, 0, 0.3872]], "relaxed_in": "r²SCAN", "starting_structure": "a calculated one from the Alexandria database"}, "values": {"unscreened_plasma_energy_of_free_electrons_eV": 4.05, "least_unscreened_plasma_energy_over_polarisations_eV": 3.73, "polarisation_of_plasmon_and_onset": "across c", "lowest_plasmon_eV": 14.66, "interband_onset_eV": null, "reflectance_percent": {"450 nm": 51, "550 nm": 47, "633 nm": 42, "650 nm": 42}, "permittivity_at_633_nm": {"ε1": 2.9, "ε2": 15}, "interband_ε2": {"0.5 eV": 39, "0.75 eV": 31, "1 eV": 18, "1.25 eV": 14, "1.5 eV": 11, "2 eV": 14, "3 eV": 8.3, "5 eV": 7.4}, "colour_CIELAB": {"L*": 74, "a*": -5, "b*": -3, "C*": 6}, "sunlight_absorbed_by_an_opaque_piece_percent": 49, "daylight_through_a_10_nm_film_percent": 29, "width_of_hyperbolic_range_eV": 0.0, "absorption_of_a_small_sphere_in_water_um2_per_um3": {"400 to 700 nm": 17, "700 to 1350 nm": 9.7}, "mean_interband_ε2_from_800_to_2500_nm": 21}, "ground_state": {"method": "r²SCAN", "program": "dft", "energy_above_hull_meV_per_atom": 92, "magnetic_order": "none"}, "notes_on_the_results": {"notes": ["The free electrons' plasma energy is 4.05 eV (4.2 across c and 3.7 along c). The plasmon is given for light polarised across c, where the crystal conducts best. That polarisation's ε₁ first rises through zero at 1.47 eV, but with an ε₂ of 6.9 that is too damped to count as a plasmon. The lowest zero that is sharp, or has little loss, is the plasmon at 14.66 eV.", "Up to 8 eV, the mean ε₂ of the transitions between bands has local peaks of 40 at 0.6 eV, 17 at 2.4 eV and 13 at 3.8 eV. For light polarised across c, the ε₂ of the transitions between bands is already over 1 at 0.3 eV, the lowest energy that is looked at, so no onset is given. A clear window, in which it stays under 1 just above the plasmon, is looked for only where the plasmon lies under 5 eV.", "At 633 nm, by axis, ε is 5.9 + 8.2i across c and −3.2 + 29i along c. Depending on the polarisation, it reflects 32% across c and 61% along c, a contrast of 29 points.", "Between 0.5 and 5 eV, a small sphere of it in water absorbs with its most prominent peak at 2.96 eV, where its cross-section for each volume is 33 μm² per μm³ and ε is −1.9 + 8.3i for the polarisation that absorbs most. By 5 eV that cross-section has risen further, to 60. The sphere's plasmon needs ε₁ near −3.5 and a small ε₂.", "From 1.88 eV to 2.72 eV, ε₁ is negative for one polarisation and positive for another, and that is the widest of several such stretches. But to count as hyperbolic it has to be larger in size than ε₂ in both, and no such range is 0.05 eV wide. Within that stretch it comes nearest at 2.39 eV, where ε is 6.7 + 16i across c and −8.9 + 20i along c."]}, "run_times": {"this_property": ["r²SCAN single point with independent-particle optics (5 atoms, 800 k-points, 400-point k-mesh for the optics, 72 bands, k·p interpolation between the k-points): 45 s on 4 vCPUs (AMD EPYC)."]}}